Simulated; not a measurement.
{"material": "amorphous SiO₂/largely crystalline HfO₂ with an oxide layer of 50% Ga and 50% Tc", "family": "dipole layers between amorphous silica and largely crystalline hafnia", "design": {"dopant": "Ga", "codopant": "Tc", "share": 50}, "added_cations_1e14_per_cm2": {"Ga": 3.63, "Tc": 3.63}, "method": "Learned potentials made this structure. NEP89 quenched the two films, and PET-MAD relaxed them, and then, with every mass set to 25 u, melted the middle of the stack at 5000 K, held it at 3200 K for 4.5 ps, cooled it to 1400 K in 9 ps and then to 100 K, and relaxed it. r²SCAN at 500 eV (PAW, Γ point, dipole correction) then relaxed it for up to 12 steps, towards 0.12 eV/Å. Atoms tagged 0 stayed where the potentials put them, and those tagged 2 moved as one body. The undoped stacks' and crystalline oxides' values were calculated beforehand in the DFT code, with the same PAW files. A threshold shift is the vacuum step of a blank, which is the same stack with a layer of HfO₂, less this stack's. In trials with Tc alone, no chain of bonds joined the silica to the hafnia in 8 of 11 cells. The shift of such a cell is that of two separate faces with the oxide between them, and not of a bonded gate stack.", "check_against_measurements": "This method missed its check: for six elements, differences between mean shifts were 0.32 V off, where 0.25 was allowed and predicting no change gives 0.44. That supports a large change's direction, and not its size. The other quantities are unchecked. No measured shift was compared for Ga. No measured shift was compared for Tc.", "limits": "There is no silicon channel, gate metal or fixed charge, and the layer was put at the interface by hand. The potentials have no explicit long-range electrostatics. PET-MAD's energies favour large dipoles more than r²SCAN's do, so it probably exaggerates differences between layers. The slab's free faces can set its gap. The melt's height is fixed by an assumed volume for each oxide, which the added thickness mostly repeats.", "note": "This is one small glass. Its step scatters from glass to glass by 0.6 to 1.2 V, depending on the layer, so only the mean of many is a prediction. A state's shares are as the DFT code divides it among the atoms, and another division would give other shares.", "zero_of_the_shifts": "The blank only adds HfO₂ to HfO₂, which should shift nothing, yet its vacuum step lies 0.26 ± 0.05 V from that of the stack with no layer, for an unknown cause. So the zero of these shifts is unsure by about that much, and those from the blank were mostly more negative than the measured ones. This layer's mean shift is negative from the blank and positive from the stack with no layer, so the calculation doesn't show which way it moves a threshold.", "threshold_shift_of_all_cells_V": {"mean": -0.066, "standard_error": 0.079, "cells": 108, "mean_from_the_stack_with_no_layer": 0.228}, "left_out_of_the_mean_because": "the gap was under 0.2 eV", "r2SCAN": {"vacuum_step_hafnia_less_silica_eV": -2.943, "slab_gap_eV": 0.035, "highest_filled_state_shares": {"O": 0.95, "Si": 0.04, "Hf": 0.0, "Ga": 0.02, "Tc": 0.0}, "lowest_empty_state_shares": {"O": 0.46, "Si": 0.0, "Hf": 0.03, "Ga": 0.0, "Tc": 0.51}, "threshold_shift_V": 1.853, "largest_force_left_eV_per_angstrom": 0.484, "dopants": {"Ga": {"effective_coordination_number": 3.64, "oxygen_bond_angstrom": 1.808, "share_of_its_oxygens_on_Si": 0.47, "share_of_its_oxygens_on_Hf": 0.53}, "Tc": {"effective_coordination_number": 3.98, "oxygen_bond_angstrom": 1.732, "share_of_its_oxygens_on_Si": 0.06, "share_of_its_oxygens_on_Hf": 0.44}}, "Si_O_Si_bridges": 43, "oxygens_on_one_Si": 10, "O_O_bonds": 0}, "structure_from_the_learned_potentials": {"cell_angstrom": [10.5, 10.5, 31.0], "elements": "O O O Si O O Si Si O O O O O O Si O O Si Si O O O Si O O Si Si Si Si O O O Si Si O O O O O O O O O Si O Si O O O O O O Si Si Si O Si O Si O Si O O Si O Si Si O O O O O O O Hf Hf O O O Hf O O O Hf O Hf Hf O O O O Hf O Hf O O Hf O Hf O Hf O O Hf O Hf O O O O O O Hf O O O O Hf Hf Hf O O O O O Hf O Hf O O O Hf Hf Hf O O Hf O Hf O O O O O O O O O Ga O O O O O Ga O Tc O Tc O O O O Tc O O Tc Ga O O O Ga", "tags": "0101010001001100011110011111000000101000011100110011001110000000111100112121111221111222211111112111122221221222211122112221111212112112212211211111111111111111111111111111", "positions_angstrom": [[1.491, 1.993, 9.077], [2.237, 4.409, 10.429], [9.067, 2.102, 5.571], [9.817, 1.499, 16.625], [9.126, 8.83, 7.729], [2.53, 6.146, 12.409], [10.117, 4.784, 8.453], [3.852, 3.66, 6.74], [1.049, 8.034, 7.795], [5.077, 8.473, 10.433], [8.272, 7.332, 5.728], [5.706, 0.946, 8.298], [7.468, 2.191, 9.948], [0.255, 10.157, 9.215], [5.2, 6.271, 7.354], [8.322, 10.027, 5.533], [3.523, 3.583, 8.3], [0.73, 0.926, 10.059], [2.097, 4.678, 12.017], [0.56, 4.364, 12.414], [8.962, 9.018, 11.904], [2.605, 4.09, 5.828], [10.39, 8.672, 8.731], [1.75, 0.382, 11.195], [9.288, 6.294, 12.001], [8.501, 2.147, 11.214], [7.658, 9.965, 11.741], [9.7, 4.772, 11.611], [1.323, 4.971, 6.202], [8.034, 4.657, 5.925], [4.728, 7.453, 6.349], [4.507, 6.543, 8.802], [7.152, 0.854, 9.049], [3.943, 8.838, 6.644], [2.576, 7.746, 10.365], [4.949, 4.838, 6.65], [10.02, 4.732, 10.026], [9.481, 3.463, 7.749], [6.614, 1.457, 5.852], [8.233, 0.871, 7.83], [0.058, 4.29, 5.463], [7.351, 10.132, 10.107], [2.445, 1.449, 13.434], [3.941, 7.922, 9.486], [1.112, 4.947, 7.83], [1.286, 8.006, 6.183], [9.986, 1.729, 10.7], [3.386, 2.316, 10.842], [4.82, 10.1, 6.218], [6.773, 6.34, 7.616], [8.586, 3.631, 11.897], [10.081, 7.694, 9.959], [9.26, 3.594, 6.132], [5.319, 1.043, 6.708], [2.669, 3.06, 9.589], [5.103, 5.368, 14.112], [3.021, 1.121, 11.927], [9.29, 6.03, 7.813], [9.034, 8.709, 6.104], [0.013, 8.662, 5.455], [8.076, 6.075, 6.732], [2.578, 8.879, 5.794], [1.52, 6.485, 5.705], [8.101, 0.973, 6.207], [6.565, 9.28, 12.673], [2.341, 7.693, 11.982], [9.881, 7.765, 11.565], [0.791, 8.047, 12.3], [3.565, 8.89, 8.224], [4.25, 2.17, 6.312], [4.429, 0.433, 12.009], [8.012, 0.992, 12.236], [6.842, 5.406, 24.839], [10.49, 5.098, 22.928], [4.13, 5.643, 24.939], [6.818, 3.886, 20.051], [1.064, 1.488, 19.603], [2.291, 9.196, 20.064], [2.412, 3.856, 21.654], [4.247, 1.74, 24.978], [8.154, 0.291, 24.981], [7.527, 6.235, 15.042], [9.715, 3.635, 20.269], [6.24, 7.398, 19.567], [5.327, 9.202, 19.182], [6.912, 7.333, 24.152], [1.348, 3.599, 23.37], [5.209, 7.356, 25.372], [10.428, 3.523, 24.958], [4.172, 6.353, 17.162], [7.918, 4.078, 18.164], [4.457, 4.334, 17.691], [3.335, 3.838, 15.888], [4.017, 9.524, 21.082], [8.325, 1.268, 22.591], [4.662, 7.321, 20.892], [9.505, 9.113, 24.774], [5.231, 3.776, 21.319], [3.874, 5.334, 20.938], [10.223, 7.43, 21.597], [5.899, 0.677, 19.401], [7.971, 8.091, 25.545], [8.257, 6.216, 23.008], [9.12, 5.142, 24.533], [5.638, 1.989, 23.545], [9.431, 1.606, 20.89], [2.661, 2.149, 23.897], [4.841, 5.43, 23.124], [1.656, 6.36, 16.218], [2.276, 5.055, 24.376], [2.925, 0.032, 25.138], [8.43, 9.046, 23.064], [6.332, 3.911, 23.391], [3.101, 3.875, 13.075], [3.155, 9.171, 22.879], [2.213, 6.544, 21.75], [10.204, 6.802, 25.018], [4.12, 8.97, 24.608], [9.83, 4.402, 18.328], [1.541, 10.396, 18.317], [4.578, 3.69, 25.453], [5.438, 0.05, 25.099], [7.965, 3.33, 24.437], [10.269, 0.245, 17.576], [2.764, 0.769, 21.781], [9.228, 5.507, 21.272], [1.118, 8.243, 18.173], [9.332, 1.835, 24.315], [7.749, 3.922, 21.904], [0.153, 0.385, 24.926], [10.43, 2.883, 17.295], [2.688, 2.222, 20.384], [6.774, 0.15, 23.473], [1.23, 7.439, 20.179], [10.002, 10.231, 20.765], [2.824, 7.383, 24.834], [1.634, 0.253, 23.405], [7.615, 8.499, 20.348], [1.24, 6.86, 23.627], [5.745, 8.804, 23.205], [0.266, 1.897, 22.689], [10.403, 5.961, 19.566], [0.782, 8.829, 23.741], [5.718, 0.226, 21.377], [5.347, 5.352, 19.277], [8.936, 8.412, 15.86], [2.427, 0.71, 16.679], [7.651, 1.742, 19.934], [4.872, 9.2, 12.086], [5.587, 0.47, 17.188], [4.307, 10.422, 14.822], [8.197, 1.609, 16.534], [5.326, 2.616, 14.005], [10.498, 1.335, 15.167], [7.03, 2.849, 17.038], [2.569, 6.296, 19.091], [2.525, 7.113, 17.398], [5.726, 8.522, 15.945], [4.348, 3.913, 14.392], [7.598, 5.829, 20.2], [3.234, 8.864, 17.048], [3.374, 8.511, 12.876], [3.889, 0.851, 19.494], [8.294, 6.946, 16.342], [7.172, 7.147, 17.681], [5.749, 2.717, 18.547], [4.676, 9.766, 16.308], [9.024, 8.842, 21.348], [5.807, 3.889, 16.223], [3.252, 3.778, 19.186], [9.614, 5.886, 16.866], [1.764, 1.138, 15.024]]}, "structure_after_r2SCAN": {"cell_angstrom": [10.5, 10.5, 31.0], "elements": "O O O Si O O Si Si O O O O O O Si O O Si Si O O O Si O O Si Si Si Si O O O Si Si O O O O O O O O O Si O Si O O O O O O Si Si Si O Si O Si O Si O O Si O Si Si O O O O O O O Hf Hf O O O Hf O O O Hf O Hf Hf O O O O Hf O Hf O O Hf O Hf O Hf O O Hf O Hf O O O O O O Hf O O O O Hf Hf Hf O O O O O Hf O Hf O O O Hf Hf Hf O O Hf O Hf O O O O O O O O O Ga O O O O O Ga O Tc O Tc O O O O Tc O O Tc Ga O O O Ga", "tags": "0101010001001100011110011111000000101000011100110011001110000000111100112121111221111222211111112111122221221222211122112221111212112112212211211111111111111111111111111111", "positions_angstrom": [[1.491, 1.993, 9.077], [2.151, 4.38, 10.386], [9.067, 2.102, 5.571], [10.185, 1.18, 15.982], [9.126, 8.83, 7.729], [2.622, 6.143, 12.338], [10.117, 4.784, 8.453], [3.852, 3.66, 6.74], [1.049, 8.034, 7.795], [5.171, 8.275, 10.408], [8.272, 7.332, 5.728], [5.706, 0.946, 8.298], [7.462, 2.192, 9.955], [0.253, 10.151, 9.258], [5.2, 6.271, 7.354], [8.322, 10.027, 5.533], [3.523, 3.583, 8.3], [0.714, 0.947, 10.062], [2.047, 4.715, 11.95], [0.521, 4.49, 12.43], [9.034, 9.08, 11.908], [2.605, 4.09, 5.828], [10.39, 8.672, 8.731], [1.765, 0.475, 11.211], [9.232, 6.339, 11.982], [8.493, 2.166, 11.214], [7.705, 9.985, 11.719], [9.65, 4.816, 11.598], [1.323, 4.971, 6.202], [8.034, 4.657, 5.925], [4.728, 7.453, 6.349], [4.507, 6.543, 8.802], [7.152, 0.854, 9.049], [3.943, 8.838, 6.644], [2.597, 7.827, 10.368], [4.949, 4.838, 6.65], [9.988, 4.737, 10.028], [9.481, 3.463, 7.749], [6.614, 1.457, 5.852], [8.233, 0.871, 7.83], [0.058, 4.29, 5.463], [7.374, 10.128, 10.102], [3.092, 1.305, 13.284], [3.949, 7.91, 9.459], [1.112, 4.947, 7.83], [1.286, 8.006, 6.183], [9.982, 1.748, 10.72], [3.512, 2.354, 10.723], [4.82, 10.1, 6.218], [6.773, 6.34, 7.616], [8.575, 3.644, 11.916], [10.105, 7.695, 9.967], [9.26, 3.594, 6.132], [5.319, 1.043, 6.708], [2.661, 3.067, 9.546], [5.132, 5.254, 13.699], [3.219, 1.057, 11.656], [9.29, 6.03, 7.813], [9.034, 8.709, 6.104], [0.013, 8.662, 5.455], [8.076, 6.075, 6.732], [2.578, 8.879, 5.794], [1.52, 6.485, 5.705], [8.101, 0.973, 6.207], [6.608, 9.252, 12.624], [2.366, 7.699, 11.971], [9.89, 7.783, 11.56], [0.812, 7.982, 12.314], [3.565, 8.89, 8.224], [4.25, 2.17, 6.312], [4.511, 0.216, 11.372], [8.004, 1.01, 12.244], [7.438, 5.152, 24.143], [11.091, 4.854, 22.212], [4.726, 5.389, 24.243], [7.469, 3.646, 19.348], [1.555, 1.4, 19.02], [2.754, 8.968, 19.43], [3.058, 3.616, 21.013], [4.843, 1.486, 24.282], [8.75, 0.037, 24.285], [7.88, 5.924, 14.399], [10.115, 3.409, 19.463], [6.797, 7.187, 18.889], [5.818, 8.948, 18.393], [7.508, 7.079, 23.457], [1.944, 3.345, 22.674], [5.805, 7.102, 24.676], [11.024, 3.269, 24.262], [4.734, 6.057, 16.41], [8.42, 3.886, 17.388], [5.034, 4.049, 17.08], [3.744, 3.428, 15.536], [4.554, 9.303, 20.374], [8.928, 0.997, 21.882], [5.242, 7.12, 20.221], [10.101, 8.859, 24.078], [5.885, 3.539, 20.634], [4.511, 5.086, 20.288], [10.746, 7.208, 20.807], [6.491, 0.431, 18.737], [8.567, 7.837, 24.85], [8.854, 5.962, 22.312], [9.717, 4.889, 23.837], [6.234, 1.736, 22.85], [10.01, 1.407, 20.183], [3.257, 1.896, 23.201], [5.437, 5.176, 22.428], [2.206, 5.937, 15.699], [2.872, 4.802, 23.68], [3.521, -0.222, 24.442], [9.026, 8.793, 22.368], [6.928, 3.658, 22.695], [3.021, 3.798, 12.92], [3.741, 8.939, 22.186], [2.782, 6.293, 21.042], [10.8, 6.549, 24.323], [4.716, 8.716, 23.912], [10.346, 4.176, 17.531], [1.722, 10.154, 17.897], [5.174, 3.436, 24.757], [6.034, -0.203, 24.403], [8.562, 3.076, 23.741], [10.482, 0.011, 17.096], [3.308, 0.526, 21.082], [9.812, 5.254, 20.562], [1.741, 7.971, 17.415], [9.928, 1.581, 23.619], [8.377, 3.688, 21.222], [0.749, 0.131, 24.23], [10.857, 2.578, 16.57], [3.279, 2.011, 19.721], [7.37, -0.104, 22.777], [1.81, 7.141, 19.482], [10.571, 10.002, 19.919], [3.42, 7.129, 24.138], [2.23, -0.0, 22.709], [8.132, 8.376, 19.629], [1.836, 6.606, 22.931], [6.341, 8.55, 22.509], [0.844, 1.668, 21.973], [11.071, 5.634, 18.833], [1.378, 8.575, 23.046], [6.281, -0.067, 20.699], [5.928, 5.151, 18.611], [9.359, 8.138, 15.0], [2.744, 0.25, 16.34], [8.203, 1.52, 19.266], [4.937, 9.101, 11.991], [6.214, 0.286, 16.585], [4.909, 10.321, 14.321], [8.596, 1.355, 15.792], [5.525, 2.607, 13.164], [10.922, 0.83, 14.592], [7.504, 2.637, 16.295], [3.263, 6.154, 18.392], [3.161, 6.87, 16.692], [6.504, 8.433, 15.214], [4.53, 3.717, 13.909], [8.199, 5.642, 19.5], [3.893, 8.434, 16.042], [3.399, 8.551, 12.858], [4.516, 0.666, 18.891], [8.743, 6.701, 15.594], [7.712, 6.969, 16.994], [6.304, 2.502, 17.891], [5.363, 9.535, 15.711], [9.575, 8.646, 20.616], [6.246, 3.626, 15.495], [3.82, 3.615, 18.597], [10.096, 5.67, 16.091], [2.197, 0.726, 14.661]]}, "run_times": ["melt and quench of 2 cells with the learned potential PET-MAD, 64 runs (172 atoms): 3,094 to 6,171 s each on 4 vCPUs (AMD EPYC, Intel Xeon).", "r²SCAN relaxation, 128 runs (172 atoms): 133 to 1,219 s each on 16 vCPUs (AMD EPYC, Intel Xeon).", "HSE06 single point, 4 runs (172 atoms): 680 to 1,584 s each on 16 vCPUs (AMD EPYC, Intel Xeon)."]}